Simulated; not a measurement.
{"material": "amorphous Si₄₃Y₂₆Al₂₄B₇ oxide", "nominal_atomic_percent": {"Al": 8.84, "B": 2.58, "O": 63.17, "Si": 15.84, "Y": 9.58}, "how_its_cells_were_made": "The learned potential PET-MAD-S 1.6 cooled 6 melts of about 101 atoms (starting temperature 4200 to 4500 K) at 110 to 120 K/ps, with its pressure corrected to DFT's, to 45% of their starting temperature, and then to 300 K in a few ps. VASP, in r²SCAN+rVV10 without spin, then relaxed each glass's atoms and volume at 0 K. Springs kept the hot anions from pairing. So fast a quench leaves more disorder than a real glass has, and the composition may really crystallise or unmix.", "cell": "Number 3 of 6. One cell's values scatter about the glass's.", "atoms_in_the_cell": {"Al": 9, "B": 3, "O": 65, "Si": 16, "Y": 10}, "structure": {"method": "A learned potential's quench, last relaxed in r²SCAN+rVV10 by our DFT code.", "cubic_cell_side_angstrom": 11.043, "positions_angstrom": {"Al": [[8.02, 5.39, 5.94], [10.83, 10.39, 0.93], [3.46, 10.26, 4.67], [0.79, 5.07, 4.78], [5.94, 10.3, 6.78], [6.23, 5.56, 8.31], [10.5, 1.35, 3.09], [1.61, 3.46, 2.4], [6.0, 3.64, 10.52]], "B": [[7.77, 8.72, 6.26], [0.05, 2.62, 0.39], [4.08, 3.34, 1.19]], "O": [[1.63, 4.78, 1.17], [5.83, 1.8, 9.91], [0.22, 4.19, 6.21], [0.92, 2.18, 3.98], [9.78, 0.42, 10.92], [7.36, 6.7, 9.17], [0.81, 2.53, 10.34], [6.69, 4.0, 8.89], [8.18, 1.05, 9.07], [5.68, 6.88, 3.46], [4.64, 9.67, 5.83], [3.7, 9.45, 0.48], [3.39, 0.41, 9.83], [3.16, 2.64, 1.97], [3.31, 7.35, 4.34], [2.76, 7.88, 6.77], [9.7, 6.77, 2.29], [5.03, 3.97, 2.04], [1.22, 10.27, 11.0], [3.38, 5.31, 6.67], [4.58, 4.26, 4.62], [9.07, 9.62, 9.28], [2.7, 9.07, 9.13], [10.25, 6.67, 10.51], [2.58, 2.99, 6.03], [10.44, 3.92, 8.57], [8.36, 5.94, 4.31], [7.42, 2.92, 0.4], [5.53, 7.73, 10.77], [8.55, 3.74, 6.51], [0.42, 2.28, 1.66], [9.38, 5.96, 7.01], [4.52, 10.16, 3.29], [7.28, 0.23, 6.14], [9.98, 3.51, 0.33], [8.95, 1.91, 2.2], [2.11, 4.59, 3.76], [5.28, 0.38, 7.91], [7.27, 8.3, 5.07], [0.42, 8.57, 7.78], [6.26, 9.39, 1.55], [1.84, 9.44, 4.97], [10.93, 10.83, 2.57], [5.86, 0.92, 1.85], [10.64, 0.5, 8.21], [4.26, 3.43, 10.93], [6.79, 8.83, 7.26], [0.83, 6.81, 5.14], [5.79, 10.37, 10.27], [9.09, 8.89, 6.49], [2.36, 4.12, 8.81], [3.26, 0.98, 4.59], [5.06, 3.09, 6.89], [6.49, 5.87, 6.59], [6.28, 5.29, 0.11], [7.27, 10.52, 3.56], [9.93, 8.91, 0.94], [1.2, 0.93, 6.31], [7.93, 7.33, 0.65], [8.36, 4.57, 2.16], [9.45, 0.73, 4.66], [1.96, 6.55, 8.79], [6.94, 2.0, 4.37], [4.58, 5.9, 8.79], [10.58, 4.6, 3.62]], "Si": [[1.95, 1.77, 5.15], [4.96, 0.55, 9.47], [3.13, 5.42, 8.3], [1.91, 8.08, 8.15], [5.9, 10.58, 2.65], [7.81, 0.69, 4.64], [2.07, 7.82, 5.24], [2.65, 10.08, 10.41], [9.96, 4.41, 7.13], [9.5, 0.12, 9.29], [8.69, 3.24, 1.32], [6.79, 6.69, 10.7], [3.97, 3.89, 6.07], [9.59, 7.4, 0.75], [5.26, 9.19, 0.23], [9.33, 5.4, 3.13]], "Y": [[5.19, 7.45, 5.58], [5.0, 2.36, 3.49], [6.93, 2.26, 7.61], [10.81, 10.33, 6.29], [1.04, 2.4, 8.15], [9.4, 7.74, 8.48], [7.49, 0.79, 0.19], [0.75, 4.93, 10.33], [7.46, 7.79, 3.02], [3.9, 5.63, 2.96]]}}, "density": {"method": "The volume that VASP's r²SCAN+rVV10 gave after the learned potential's quench.", "known_error": "It was 4% from the measured density (root mean square) in 45 oxide glasses and dense films.", "g_per_cm3": 3.27}, "thermal_conductivity": {"method": "Calculated by the harmonic theory of Allen and Feldman, in r²SCAN+rVV10 without spin, by our plane-wave PAW DFT code. That relaxed the cell's atoms again at its volume, to 0.003 eV/Å, and found its force constants by perturbation theory, at 500 eV and Γ. They were interpolated to 4×4×4 wavevectors, with the long-ranged forces of the Born charges. A mode's diffusivity sums its couplings to the others by the heat flux, and we gave that sum's delta function a Gaussian's standard deviation of 1.3 meV, which is four spacings of the lower half of the modes. The modes have Bose–Einstein statistics, and the structure is frozen at every temperature. Anharmonicity, the long free paths of sound waves, any electrons' heat and a film's interfaces are left out.", "known_error": "It usually reads low, and it failed its check on films. For about 55 bulk oxide glasses at room temperature, it gave a median 0.8 of the measured value, and 0.65 to 1.1 for eight in ten. About a quarter of those were measured as diffusivities, which we multiplied by our own heat capacities. For 19 oxide and nitride films the median was 0.8 too, but that range was 0.5 to 1.6, and it predicted the changes between one laboratory's films no better than assuming none. In–Zn and In–Ga–Zn oxides read 0.45 to 0.75, and no oxide of Hf or Zr could be checked. Other temperatures are nearly unchecked, and the cold values can be much lower still, as Si₃N₄'s was at 100 K.", "at_300_k_w_per_m_k": 0.781, "along_x_y_and_z_at_300_k_w_per_m_k": [0.79, 0.765, 0.788], "by_temperature_w_per_m_k": {"100 K": 0.407, "150 K": 0.556, "200 K": 0.657, "250 K": 0.729, "300 K": 0.781, "400 K": 0.85, "500 K": 0.892, "600 K": 0.919}}, "dielectric_response": {"method": "Perturbation theory in r²SCAN+rVV10 by our DFT code, on a shifted 2×2×2 mesh, with the ions' part from the harmonic modes at Γ. One soft mode can dominate that part in a cell.", "known_error": "These weren't themselves checked against measurements. In 356 oxide cells both constants were a median 2% above those of a method in VASP, whose static constant erred by about 25% against measured oxides. That one was 1.6 to 1.8 times too high for five of nine films with much La or Zr, and only 0.4 to 0.6 of the four highest measured constants, those of Nb₂O₅, SrTa₂O₆, LaLuO₃ and a bismuth borate.", "electronic_dielectric_constant": 2.77, "static_dielectric_constant": 8.38, "mean_born_charges_e": {"Al": 2.8, "B": 2.08, "O": -1.82, "Si": 3.15, "Y": 3.64}}, "run_times": ["r²SCAN+rVV10 relaxation, perturbation theory with a field and Allen–Feldman sums in our DFT code (103 atoms): 379 s on 16 vCPUs (AMD EPYC)."]}